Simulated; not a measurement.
{"formula": "WNiP", "space_group": "P-62m", "property": "relaxed structure and formation energy", "method": {"name": "r²SCAN", "program": "our DFT code", "known_error": "On compounds other than oxides and halides in our tests, it missed measured formation enthalpies by 0.06 eV per atom and volumes by 1.6% on average. Its competing phases and elements may have used any of our builds. Put on one zero, their energies agreed within 0.13 meV per atom in nine of ten, but about one magnetic run in fifty ended in another state."}, "notes": ["A learned potential took the relaxation's first steps, and DFT finished it. No distortion of lower symmetry was looked for, except any that an order of spins or orbitals brings, so the crystal may be unstable against one.", "The values with spin–orbit coupling rest on a further run, with no atom moved. All the others leave it out. In our tests on six compounds, our DFT code and VASP differed by 0.01 eV per atom on average in the coupling's effect on the formation energy.", "The hull is built from a list of measured and predicted phases of these elements, in the same method. Most of those were relaxed by a learned potential and then loosely by DFT, which in a few left the potential's cell as it was.", "In our tests the cohesive energies of 22 transition metals missed by 0.4 eV per atom on average, and a compound carries its elements' errors in proportion.", "The states at the Fermi level are averaged over about 0.1 eV.", "A label such as P1 counts that element's sites, in the structure's order.", "The formation energy is relative to bcc W, ferromagnetic fcc Ni and black P (measured enthalpies usually start from red P or else from white P, which lies higher)."], "caution": "Some of these results are doubtful; see the notes after them.", "structure": {"cell": {"a": 5.79, "c": 3.769}, "sites": [["W", "3f", 0.4144, 0, 0], ["Ni", "3g", 0.7473, 0, 0.5], ["P", "1a", 0, 0, 0], ["P", "2d", "1/3", "2/3", 0.5]], "relaxed_in": "r²SCAN", "before_relaxation": {"source": "a calculated one from the Materials Project", "space_group": "P-62m", "cell": {"a": 5.835, "c": 3.786}, "sites": [["W", "3f", 0.4147, 0, 0], ["Ni", "3g", 0.7466, 0, 0.5], ["P", "1a", 0, 0, 0], ["P", "2d", "1/3", "2/3", 0.5]]}}, "values": {"formation_energy_eV_per_atom": -0.352, "energy_above_hull_meV_per_atom": 52, "cohesive_energy_eV_per_atom": 5.69, "band_gap_eV": 0.0, "states_at_fermi_level_per_eV_per_atom": 0.8, "unenhanced_sommerfeld_coefficient_mJ_per_K2_per_mol_of_atoms": 1.88, "density_g_per_cm3": 12.45, "volume_Å3_per_atom": 12.16, "magnetic_order": "none", "formation_energy_with_spin_orbit_eV_per_atom": -0.335, "band_gap_with_spin_orbit_eV": 0.0, "states_at_fermi_level_with_spin_orbit_per_eV_per_atom": 0.76, "dimensions_of_bonding": 3, "is_polar": false, "nearest_neighbours_Å": {"Ni–P": 2.2, "W–P": 2.4}, "neighbours": {"W": "5 P (1 at 2.40 and 4 at 2.57 Å), 6 Ni (2 at 2.70 and 4 at 2.82 Å) and 4 W at 3.02 Å [1 more P at 3.39 Å]", "Ni": "4 P (2 at 2.20 and 2 at 2.39 Å), 2 Ni at 2.53 Å and 6 W (2 at 2.70 and 4 at 2.82 Å) [NiP₄ tetrahedron, angles 99 to 114°]", "P1": "6 Ni at 2.39 Å and 3 W at 2.40 Å", "P2": "3 Ni at 2.20 Å and 6 W at 2.57 Å [PNi₃W₆ tricapped trigonal prism]"}, "lowest_mixture_of_other_formulas": [{"formula": "Ni2P", "space_group": "Fm-3m", "share_of_atoms": 0.5, "formation_energy_eV_per_atom": -0.524, "structure_is_from": "Alexandria"}, {"formula": "WP", "space_group": "P-6m2", "share_of_atoms": 0.333, "formation_energy_eV_per_atom": -0.426, "structure_is_by_analogy": true}, {"formula": "W", "share_of_atoms": 0.167}], "energy_above_that_mixture_meV_per_atom": 52}, "notes_on_the_results": {"notes": ["Through its 5 P, W shares edges with 6 W and 6 Ni, and corners with 10 W (W–P–W 120 to 140°) and 6 Ni. Through its 4 P, Ni shares edges with 6 W and 2 Ni, and corners with 6 W and 10 Ni (Ni–P–Ni 104 to 144°).", "The Ni₂P in the mixture lies 33 meV per atom below a measured form, which is in space group P-62m (COD 1537576).", "Learned potentials relaxed some other structures of this formula and put them higher, and DFT didn't calculate them, so one may still be lower. The nearest is in space group Pnma, and is estimated to lie about 30 meV per atom higher.", "The relaxed crystal is itself among the listed phases, one from the Materials Project, and the Materials Project or the COD lists a sample in its space group.", "No lower state came from starting with parallel or opposed spins."]}, "run_times": {"relaxation_and_ground_state": ["Our DFT code, r²SCAN single point, 11 runs: from 10 s (9 atoms, 360 k-points, light settings) to 74 s (18 atoms, 180 k-points, spin-polarised, light settings) on 4 vCPUs, summing to 5.0 min.", "Our DFT code, r²SCAN relaxation (9 atoms, 490 k-points, 5 steps): 17 s on 4 vCPUs (Intel Xeon 6975P-C).", "Our DFT code, r²SCAN single point with band energies (9 atoms, 539 k-points, bands at 185 k-points): 44 s on 4 vCPUs (Intel Xeon Platinum 8175M).", "Our DFT code, r²SCAN single point with density of states (9 atoms, 200 k-points, 1,600-point k-mesh for the density of states): 35 s on 4 vCPUs (Intel Xeon).", "Our DFT code, r²SCAN+SOC single point with density of states (9 atoms, 200 k-points, 1,600-point k-mesh for the density of states): 67 s on 4 vCPUs (Intel Xeon 6975P-C).", "Together these used 31 vCPU-minutes."]}}